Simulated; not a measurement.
{"formula": "ScMgPd", "space_group": "I4mm", "property": "optical response and colour of a metal", "method": {"name": "r²SCAN", "program": "dft", "known_error": "In our tests on 21 metals, its reflectance near 633 nm missed the measured one by 4 percentage points in the median, but by 19 to 28 in copper, TiN and AuAl₂, and in an earlier test by 38 in VN."}, "notes": ["The spectrum is that of independent particles, without local fields or spin–orbit coupling. The free electrons' damping isn't calculated, but taken as 0.1 eV. The transitions between bands are smeared by 0.1 eV, and their lifetimes, which would smooth peaks and dips, are left out.", "A reflectance is a flat surface's at normal incidence, and the colour is that of its mirror reflection in daylight. They and ε are means over polarisations. The film is free-standing and has that mean ε, and the sunlight is AM1.5G. The sphere is far smaller than the wavelength, and a value for a range is a mean over photon energy. The dip is the lowest clear local minimum from 390 to 750 nm, and its place is only rough.", "The lowest plasmon is taken as the first energy at which ε₁ rises through zero with an ε₂ under 2, or under 5 if that zero is sharp. The strongest peak of energy loss can lie far higher. Over 8 eV ε₁ often grazes zero, so the plasmon can be many eV wide, and another zero could have counted. Its energy hasn't been tested against measurement."], "caution": "The crystal's structure or ground state is in some doubt; see the notes after the results.", "values": {"unscreened_plasma_energy_of_free_electrons_eV": 3.71, "least_unscreened_plasma_energy_over_polarisations_eV": 2.23, "polarisation_of_plasmon_and_onset": "across c", "lowest_plasmon_eV": 12.32, "interband_onset_eV": null, "reflectance_percent": {"450 nm": 46, "550 nm": 48, "633 nm": 55, "650 nm": 55}, "permittivity_at_633_nm": {"ε1": -4.1, "ε2": 13}, "dip_in_reflectance": {"wavelength_nm": 400, "reflectance_percent": 36}, "interband_ε2": {"0.5 eV": 49, "0.75 eV": 57, "1 eV": 41, "1.25 eV": 26, "1.5 eV": 21, "2 eV": 13, "3 eV": 7.8, "5 eV": 7.5}, "plasmonic_quality_−ε1/ε2_at_633_nm": 0.31, "colour_CIELAB": {"L*": 75, "a*": 2, "b*": 4, "C*": 5}, "sunlight_absorbed_by_an_opaque_piece_percent": 43, "daylight_through_a_10_nm_film_percent": 35, "width_of_hyperbolic_range_eV": 0.13, "absorption_of_a_small_sphere_in_water_um2_per_um3": {"400 to 700 nm": 23, "700 to 1350 nm": 5.9}, "mean_interband_ε2_from_800_to_2500_nm": 40}, "structure": {"cell": {"a": 3.397, "c": 9.864}, "sites": [["Sc", "2a", 0, 0, 0], ["Mg", "2a", 0, 0, 0.2961], ["Pd", "2a", 0, 0, 0.6422]], "relaxed_in": "r²SCAN", "starting_structure": "a calculated one from the Alexandria database"}, "ground_state": {"method": "r²SCAN", "program": "dft", "energy_above_hull_meV_per_atom": 49, "magnetic_order": "none"}, "notes_on_the_results": {"notes": ["The free electrons' plasma energy is 3.71 eV (4.3 across c and 2.2 along c). The plasmon is given for light polarised across c, where the crystal conducts best. That polarisation's ε₁ first rises through zero at 2.21 eV, but with an ε₂ of 12 that is too damped to count as a plasmon. The lowest zero that is sharp, or has little loss, is the plasmon at 12.32 eV. By axis, the lowest plasmons are: none under 8 eV (a zero at 2.21 eV is too damped) across c and 4.66 eV (a zero at 0.20 eV is too damped) along c.", "Up to 8 eV, the mean ε₂ of the transitions between bands has local peaks of 60 at 0.7 eV and 12 at 3.9 eV. For light polarised across c, the ε₂ of the transitions between bands is already over 1 at 0.3 eV, the lowest energy that is looked at, so no onset is given. A clear window, in which it stays under 1 just above the plasmon, is looked for only where the plasmon lies under 5 eV.", "At 633 nm, depending on the polarisation, it reflects 52% across c and 60% along c, a contrast of 8 points.", "Between 0.5 and 5 eV, a small sphere of it in water absorbs with its most prominent peak at 2.90 eV, where its cross-section for each volume is 34 μm² per μm³ and ε is −1.6 + 7.9i for the polarisation that absorbs most. By 5 eV that cross-section has risen further, to 66. The sphere's plasmon needs ε₁ near −3.5 and a small ε₂.", "From 0.3 eV, the lowest energy that is looked at, to 0.43 eV the crystal is hyperbolic: ε₁ is negative for one polarisation and positive for another, and in both larger in size than ε₂. The loss matters least at 0.32 eV, where ε is −111 + 59i across c and 72 + 39i along c. Its upper end is set by the negative ε₁, and just beyond it ε is −39 + 42i across c.", "The remaining notes are on the crystal's structure and ground state.", "Another structure of this formula, one built by analogy with a form of ScPdZn, in space group Cmcm, lies 47 meV per atom below the crystal."]}, "run_times": {"this_property": ["r²SCAN single point with independent-particle optics (3 atoms, 972 k-points, 486-point k-mesh for the optics, 48 bands, k·p interpolation between the k-points): 29 s on 4 vCPUs (Intel Xeon)."]}}